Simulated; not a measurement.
{"series": "Mn adatoms on monolayer MoS₂, under strain", "what_changes": "the biaxial strain", "about": "These values are gathered from the members' own records, and the series may have further members that aren't given here. A pair of members is compared in the methods that have both. The methods disagree on it if two put it in opposite orders, each by more than any stated margin, and it's otherwise too close to tell if one is within that margin. Signs are counted likewise. A percentage is null where the mean size is within the margin. Agreement between methods doesn't show that they're right.", "quantities": [{"quantity": "barrier for hopping, in the easiest direction, in eV", "methods_and_checks": ["Plane-wave PAW in the DFT code. Sites and paths were searched on a learned potential that was corrected to each member's first method, and were converged in every semilocal one, while any hybrid's values are single points. A barrier for hopping is the highest saddle on the lowest route that was found from the adatom's lowest site to a copy of it, less that site's energy. On flat faces, mostly of metals, r²SCAN+rVV10's barriers have a median error of 26% against 87 measurements, which misses our mark of 20%. Only 9 of them weren't on metals."], "members": [{"member": "no strain", "note": "Its own record lists a doubt.", "r²SCAN+rVV10": 0.216, "rev-vdW-DF2": 0.453, "PBEsol": 0.654, "HSE06": 0.185}, {"member": "1.5% of biaxial tension", "note": "Its own record lists a doubt.", "r²SCAN+rVV10": 0.272, "rev-vdW-DF2": 0.532, "PBEsol": 0.708, "HSE06": 0.24}, {"member": "3% of biaxial tension", "note": "Its own record lists a doubt.", "r²SCAN+rVV10": 0.267, "rev-vdW-DF2": 0.599, "PBEsol": 0.735, "HSE06": 0.21}], "agreement": {"margin": 0.02, "all methods": {"on_each_member's_sign": {"agree": 3, "disagree": 0}, "on_each_pair's_order": {"agree": 2, "disagree": 1}}, "rev-vdW-DF2 against r²SCAN+rVV10": {"on_each_member's_sign": {"agree": 3, "disagree": 0}, "on_each_pair's_order": {"agree": 2, "disagree": 0, "too_close_to_tell": 1}, "mean_difference": 0.276, "mean_absolute_difference_as_percent_of_the_mean_size": 109.8, "mean_absolute_difference_in_changes_between_members_as_percent_of_their_mean_size": 169.6}, "PBEsol against r²SCAN+rVV10": {"on_each_member's_sign": {"agree": 3, "disagree": 0}, "on_each_pair's_order": {"agree": 2, "disagree": 0, "too_close_to_tell": 1}, "mean_difference": 0.447, "mean_absolute_difference_as_percent_of_the_mean_size": 177.7, "mean_absolute_difference_in_changes_between_members_as_percent_of_their_mean_size": 57.1}, "HSE06 against r²SCAN+rVV10": {"on_each_member's_sign": {"agree": 3, "disagree": 0}, "on_each_pair's_order": {"agree": 2, "disagree": 0, "too_close_to_tell": 1}, "mean_difference": -0.04, "mean_absolute_difference_as_percent_of_the_mean_size": 15.9, "mean_absolute_difference_in_changes_between_members_as_percent_of_their_mean_size": 46.4}}}, {"quantity": "adsorption energy, in eV", "methods_and_checks": ["Plane-wave PAW in the DFT code. Sites and paths were searched on a learned potential that was corrected to each member's first method, and were converged in every semilocal one, while any hybrid's values are single points. An adsorption energy is from the clean slab and the free atom, and is negative where the atom binds. Against 26 measured adsorption energies of metal atoms, nearly all on metals, r²SCAN+rVV10's median error is 26% (0.53 eV; always guessing the measured median gives 15%), and it binds too strongly in 21. That misses our mark of 10%."], "members": [{"member": "no strain", "note": "Its own record lists a doubt.", "r²SCAN+rVV10": -1.05, "rev-vdW-DF2": -1.152, "PBEsol": -1.659, "HSE06+D3(BJ)": -0.914}, {"member": "1.5% of biaxial tension", "note": "Its own record lists a doubt.", "r²SCAN+rVV10": -1.233, "rev-vdW-DF2": -1.297, "PBEsol": -1.807, "HSE06+D3(BJ)": -1.147}, {"member": "3% of biaxial tension", "note": "Its own record lists a doubt.", "r²SCAN+rVV10": -1.465, "rev-vdW-DF2": -1.449, "PBEsol": -1.962, "HSE06+D3(BJ)": -1.372}], "agreement": {"margin": 0.02, "all methods": {"on_each_member's_sign": {"agree": 3, "disagree": 0}, "on_each_pair's_order": {"agree": 3, "disagree": 0}}, "rev-vdW-DF2 against r²SCAN+rVV10": {"on_each_member's_sign": {"agree": 3, "disagree": 0}, "on_each_pair's_order": {"agree": 3, "disagree": 0}, "mean_difference": -0.05, "mean_absolute_difference_as_percent_of_the_mean_size": 4.9, "mean_absolute_difference_in_changes_between_members_as_percent_of_their_mean_size": 28.4}, "PBEsol against r²SCAN+rVV10": {"on_each_member's_sign": {"agree": 3, "disagree": 0}, "on_each_pair's_order": {"agree": 3, "disagree": 0}, "mean_difference": -0.56, "mean_absolute_difference_as_percent_of_the_mean_size": 44.8, "mean_absolute_difference_in_changes_between_members_as_percent_of_their_mean_size": 27.0}, "HSE06+D3(BJ) against r²SCAN+rVV10": {"on_each_member's_sign": {"agree": 3, "disagree": 0}, "on_each_pair's_order": {"agree": 3, "disagree": 0}, "mean_difference": 0.105, "mean_absolute_difference_as_percent_of_the_mean_size": 8.4, "mean_absolute_difference_in_changes_between_members_as_percent_of_their_mean_size": 12.0}}}]}